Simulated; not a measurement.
{"formula": "LaMoBO6", "space_group": "P2_1", "property": "relaxed structure and formation energy", "method": {"name": "r²SCAN", "program": "dft", "known_error": "On oxides and halides in our tests, it missed measured formation enthalpies by 0.07 eV per atom and volumes by 1% on average. Its competing phases and elements may have used any of our builds. Put on one zero, their energies agreed within 0.13 meV per atom in nine of ten, but about one magnetic run in fifty ended in another state."}, "notes": ["A learned potential took the relaxation's first steps, and DFT finished it. No distortion of lower symmetry was looked for, except any that an order of spins or orbitals brings, so the crystal may be unstable against one.", "The hull is built from a list of measured and predicted phases of these elements, in the same method. Most of those were relaxed by a learned potential and then loosely by DFT, which in a few left the potential's cell as it was.", "In our tests the cohesive energies of 22 transition metals missed by 0.4 eV per atom on average, and a compound carries its elements' errors in proportion.", "A label such as La1 counts that element's sites, in the structure's order.", "In a wide-gap oxide of Ti, V, Nb, Ta, Mo or W, the gap in r²SCAN is typically 0 to 15% below the measured edge of absorption, by our tests."], "structure": {"cell": {"a": 10.304, "b": 4.17, "c": 16.351, "beta": 98.59}, "sites": [["La", "2a", 0.0119, 0, 0.3132], ["La", "2a", 0.3222, 0.5372, 0.0199], ["La", "2a", 0.3451, 0.0624, 0.6469], ["Mo", "2a", 0.0252, 0.0883, 0.8802], ["Mo", "2a", 0.3079, 0.4696, 0.4541], ["Mo", "2a", 0.3597, 0.1133, 0.213], ["B", "2a", 0.0367, 0.9458, 0.539], ["B", "2a", 0.2958, 0.6166, 0.7942], ["B", "2a", 0.3691, 0.1163, 0.8722], ["O", "2a", 0.003, 0.6215, 0.5326], ["O", "2a", 0.0123, 1.0011, 0.77], ["O", "2a", 0.0314, 0.506, 0.8706], ["O", "2a", 0.1056, 0.0492, 0.6093], ["O", "2a", 0.114, 0.5036, 0.0735], ["O", "2a", 0.1559, 0.5548, 0.3898], ["O", "2a", 0.177, 0.999, 0.9442], ["O", "2a", 0.221, 0.0313, 0.2597], ["O", "2a", 0.2271, 0.5123, 0.724], ["O", "2a", 0.3016, 0.0518, 0.4641], ["O", "2a", 0.3209, 0.56, 0.564], ["O", "2a", 0.3288, 0.9409, 0.8008], ["O", "2a", 0.3357, 0.4407, 0.8657], ["O", "2a", 0.3471, 0.0254, 0.1029], ["O", "2a", 0.3667, 0.5315, 0.2035], ["O", "2a", 0.4381, 0.0162, 0.9428], ["O", "2a", 0.4465, 0.5501, 0.4071], ["O", "2a", 0.4886, 0.5257, 0.7226]], "relaxed_in": "r²SCAN", "before_relaxation": {"source": "a measured one from the Crystallography Open Database", "space_group": "P2_1", "cell": {"a": 10.286, "b": 4.158, "c": 16.339, "beta": 98.83}, "sites": [["La", "2a", 0.0123, 0, 0.3143], ["La", "2a", 0.3212, 0.5325, 0.0192], ["La", "2a", 0.3453, 0.0547, 0.6476], ["Mo", "2a", 0.0252, 0.089, 0.8805], ["Mo", "2a", 0.3077, 0.4633, 0.4534], ["Mo", "2a", 0.3597, 0.1086, 0.2136], ["B", "2a", 0.0345, 0.9449, 0.5393], ["B", "2a", 0.2963, 0.6099, 0.7933], ["B", "2a", 0.3701, 0.1119, 0.8736], ["O", "2a", 0.0007, 0.6169, 0.5324], ["O", "2a", 0.0139, 0.9989, 0.7714], ["O", "2a", 0.0318, 0.5039, 0.8707], ["O", "2a", 0.1045, 0.0399, 0.6096], ["O", "2a", 0.1135, 0.4979, 0.0745], ["O", "2a", 0.1541, 0.5469, 0.389], ["O", "2a", 0.1757, 0.9969, 0.946], ["O", "2a", 0.2197, 0.0239, 0.2594], ["O", "2a", 0.2282, 0.5039, 0.7227], ["O", "2a", 0.2992, 0.0429, 0.4625], ["O", "2a", 0.3202, 0.5519, 0.5635], ["O", "2a", 0.3293, 0.9369, 0.8008], ["O", "2a", 0.3365, 0.4369, 0.8657], ["O", "2a", 0.344, 0.0189, 0.1045], ["O", "2a", 0.3664, 0.5269, 0.2066], ["O", "2a", 0.4391, 0.0079, 0.9435], ["O", "2a", 0.448, 0.5319, 0.4076], ["O", "2a", 0.4898, 0.5219, 0.7218]]}}, "values": {"formation_energy_eV_per_atom": -2.828, "energy_above_hull_meV_per_atom": 1, "cohesive_energy_eV_per_atom": 6.47, "band_gap_eV": 4.04, "gap_is_direct": false, "least_direct_gap_eV": 4.25, "density_g_per_cm3": 4.9, "volume_Å3_per_atom": 12.86, "magnetic_order": "none", "dimensions_of_bonding": 3, "is_polar": true, "nearest_neighbours_Å": {"B–O": 1.33, "Mo–O": 1.75, "La–O": 2.44}, "neighbours": {"La1, La2 and La3": "10 O at 2.44 to 2.97 Å [1 more O at 3.56 to 3.58 Å]", "Mo1, Mo2 and Mo3": "5 O (4 at 1.75 to 1.82 and 1 at 2.43 to 2.44 Å)", "B1, B2 and B3": "3 O at 1.33 to 1.40 Å", "O1, O12 and O13": "2 B at 1.39 to 1.40 Å (128° apart) and 1 La at 2.58 to 2.60 Å", "O2, O11 and O14": "1 Mo at 1.82 Å and 2 La at 2.44 to 2.52 Å", "O3, O10 and O15": "2 Mo (1 at 1.75 and 1 at 2.43 to 2.44 Å) (170° apart) and 1 La at 2.96 to 2.97 Å", "O4, O9 and O16": "1 B at 1.33 Å and 3 La at 2.45 to 2.96 Å", "O5, O8 and O17": "1 Mo at 1.75 Å and 1 La at 2.44 to 2.45 Å", "O6": "1 Mo at 1.79 Å and 2 La at 2.58 and 2.93 Å", "O7 and O18": "1 Mo at 1.79 Å and 2 La at 2.63 to 2.87 Å"}, "shortest_distances_of_other_pairs_Å": {"La–B": 3.08, "La–Mo": 3.55}, "lowest_mixture_of_other_formulas": [{"formula": "La6Mo8O33", "space_group": "P2_1", "share_of_atoms": 0.373, "formation_energy_eV_per_atom": -2.785}, {"formula": "La4B14O27", "space_group": "C2/c", "share_of_atoms": 0.357, "formation_energy_eV_per_atom": -2.945, "structure_is_from": "the Materials Project"}, {"formula": "La2Mo3O12", "space_group": "C2/c", "share_of_atoms": 0.27, "formation_energy_eV_per_atom": -2.736, "structure_is_from": "the Materials Project"}], "energy_above_that_mixture_meV_per_atom": 1}, "measured": ["Measured at an unlisted temperature: a = 10.286 Å, b = 4.158 Å, c = 16.339 Å and β = 98.83° (Yu et al., CrystEngComm, 2013; COD 7209918). The relaxed volume is 0.6% larger. In the measured cell, the relaxed fractional coordinates put every atom within 0.06 Å of its measured place.", "Measured: volume 12.79 Å³/atom (293 K, diffraction)."], "notes_on_the_results": {"notes": ["Through its 10 O, each La shares faces with 2 La, edges with 2 La, 2 Mo and 1 B, and corners with 3 Mo and 3 B. Through its 5 O, each Mo shares edges with 2 La, and corners with 3 La and 2 Mo (Mo–O–Mo 170°). Through its 3 O, each B shares an edge with 1 La, and corners with 3 La and 2 B (B–O–B 128°).", "The formation energy is relative to double hcp La, bcc Mo, α-rhombohedral B and O₂ molecules.", "Another structure of this formula, a measured one (COD 7004140) in space group P2_1/c, is level with the crystal, and has nearly the same volume.", "The relaxed crystal is itself among the listed phases, and the Materials Project or the COD lists a sample in its space group.", "No moments survive from a start with parallel spins.", "The band gap is indirect, from the zone-boundary point k = (0, 0.5, 0.5) to a point near k = (0.33, 0, −0.17). The least direct gap lies at a point near k = (0.27, 0, −0.2). Here k is in the reciprocal axes of the conventional cell."]}, "run_times": {"relaxation_and_ground_state": ["The learned potential PET-MAD, first guess at the structure, which DFT may not use (54 atoms): 27 s on 4 vCPUs (AMD EPYC).", "r²SCAN single point, 2 runs (54 atoms): 24 s (16 k-points, spin-polarised) and 28 s (60 k-points) on 16 vCPUs (AMD EPYC).", "r²SCAN relaxation (54 atoms, 16 k-points, 8 steps): 28 s on 16 vCPUs (AMD EPYC).", "r²SCAN single point with band energies, 3 runs (54 atoms, 16 k-points): from 44 s (bands at 36 k-points) to 50 s (bands at 54 k-points) on 16 vCPUs (AMD EPYC), summing to 2.4 min.", "Together these used 61 vCPU-minutes."]}}